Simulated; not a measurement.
{"formula": "Ca2Ti2O5Se2", "space_group": "C2/m", "property": "elastic stiffness", "method": {"name": "r²SCAN, from the stresses under strains of about 1% with the atoms relaxed, at 0 K", "program": "dft", "known_error": "In our tests of r²SCAN on semiconductors and insulators without moments, the bulk modulus was typically 6% from the measured one (167 crystals), and the shear modulus 4%, mostly too high (57). The strained cells have tetrahedra with Blöchl's correction."}, "notes": ["The constants are the independent ones, in Voigt's notation, with x along a and y in the plane of a and b.", "The first three moduli are a polycrystal's, as Hill's means of Reuss's and Voigt's bounds, and they give the sound speeds and the Debye temperature. The hydrostatic bulk modulus is a single crystal's, in the limit of zero pressure. The minimum conductivity is Cahill's estimate of what vibrations alone would carry in the same solid fully disordered, at high temperature, and isn't the crystal's.", "An elastically stable crystal can still have unstable vibrations."], "caution": "Some of these results are doubtful; see the notes after them.", "values": {"bulk_modulus_GPa": 90.9, "shear_modulus_GPa": 41.7, "young_modulus_GPa": 108, "poisson_ratio": 0.3, "elastically_stable": true, "elastic_constants_GPa": {"C11": 223, "C12": 44.7, "C13": 59.5, "C22": 225, "C23": 53.1, "C33": 122, "C44": 27.0, "C55": 23.5, "C66": 55.0, "C15": -7.0, "C25": -1.1, "C35": -21.2, "C46": -2.2}, "density_g_per_cm3": 3.89, "hydrostatic_bulk_modulus_GPa": 83.5, "bulk_modulus_bounds_GPa": [83.5, 98.3], "shear_modulus_bounds_GPa": [34.7, 48.6], "universal_anisotropy_index": 2.2, "bulk_over_shear_modulus": 2.18, "young_moduli_along_x_y_z_GPa": [192, 197, 81.7], "linear_compressibilities_along_x_y_z_per_TPa": [2.28, 2.28, 7.42], "longitudinal_sound_speed_km_per_s": 6.14, "transverse_sound_speed_km_per_s": 3.27, "mean_sound_speed_km_per_s": 3.66, "debye_temperature_K": 432, "minimum_lattice_thermal_conductivity_W_per_m_K": 1.1}, "structure": {"cell": {"a": 5.333, "b": 5.327, "c": 12.468, "beta": 92.86}, "sites": [["Ca", "4i", 0.455, 0, 0.6976], ["Ti", "4i", 0.0169, 0, 0.1439], ["O", "2a", 0, 0, 0], ["O", "8j", 0.2283, 0.2518, 0.8133], ["Se", "4i", 0.0652, 0, 0.4119]], "relaxed_in": "r²SCAN", "starting_structure": "a calculated one from the Alexandria database"}, "ground_state": {"method": "r²SCAN", "program": "dft", "energy_above_hull_meV_per_atom": 102, "magnetic_order": "none"}, "notes_on_the_results": {"notes": ["The crystal is so anisotropic that its polycrystal's shear modulus, and what follows from that, is only a rough guide.", "The remaining notes are on the crystal's structure and ground state.", "In r²SCAN, a gap as narrow as this crystal's is often half the real one, or less."]}, "run_times": {"this_property": ["r²SCAN relaxation in a fixed cell for the elastic constants, 9 runs (11 atoms, 1,944 k-points): from 33 s (2 steps) to 1.8 min (8 steps) on 16 vCPUs (AMD EPYC), summing to 9.6 min.", "r²SCAN single point for the elastic constants (11 atoms, 1,944 k-points): 22 s on 16 vCPUs (AMD EPYC).", "Together these used 2.7 vCPU-hours."]}}